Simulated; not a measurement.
{"formula": "Mg2CoO4", "space_group": "Fd-3m", "property": "magnetic ground state among collinear orders", "method": {"name": "r²SCAN+U (U = 2.3 eV on Co)", "program": "dft", "known_error": "On oxides and halides with a U in our tests, it told rightly whether a magnet has a net moment or is an antiferromagnet in 158 of 184, missed measured ordered moments by 0.3 μB on average, and gave an order to 10 of 11 that really have none. Its competing phases and elements may have used any of our builds. Put on one zero, their energies agreed within 0.13 meV per atom in nine of ten, but about one magnetic run in fifty ended in another state."}, "notes": ["The moments are spins alone, and a site's is that within a sphere whose radius is about 0.4 of its atom's shortest bond.", "In our tests on oxides, the gap in r²SCAN with a U missed measured ones by 0.5 eV on average, and was about as often too wide as too narrow."], "caution": "Some of these results are doubtful; see the notes after them.", "structure": {"origin_choice": 2, "cell": {"a": 8.315}, "sites": [["Mg", "16c", 0, 0, 0], ["Co", "8b", 0.375, 0.375, 0.375], ["O", "32e", 0.2488, 0.2488, 0.2488]], "relaxed_in": "r²SCAN+U (U = 2.3 eV on Co)", "starting_structure": "a calculated one from the Open Quantum Materials Database"}, "values": {"magnetic_order": "antiferromagnetic", "kind_of_order_is_decided_in_this_method": true, "net_moment_μB_per_formula_unit": 0.0, "site_moments_μB": {"Co": [3.06, -3.06], "O": [0.33, -0.33]}, "list_of_orders": [{"order": "the ground state's order (spins opposed in half of the Co–Co pairs at 3.60 Å)", "energy_meV_per_magnetic_atom": -50}, {"order": "spins opposed in 3/4 of the Co–Co pairs at 3.60 Å", "energy_meV_per_magnetic_atom": -44}, {"order": "spins opposed in 1/4 of the Co–Co pairs at 3.60 Å", "energy_meV_per_magnetic_atom": -36}, {"order": "spins opposed in all of the Co–Co pairs at 3.60 Å", "energy_meV_per_magnetic_atom": -18.4}, {"order": "parallel spins", "energy_meV_per_magnetic_atom": 0}]}, "ground_state": {"method": "r²SCAN+U", "program": "dft", "energy_above_hull_meV_per_atom": 138}, "notes_on_the_results": {"notes": ["By their coarse meshes of k-points, the list's energies can be several meV off.", "Spins are opposed in half of the Co–Co pairs at 3.60 Å. The spins form alternating (110) layers, 2.9 Å apart.", "This is the lowest state found from six collinear starts. The list's distances and energies, per Co, are from rougher runs with fewer k-points, on the structure relaxed from parallel spins. With the full k-points, and relaxed only where that promised a gain, this state lies 50 meV per Co below parallel spins. Relaxing this order promised next to no gain, so its structure is the one to which the parallel start relaxed. The list leaves out the state without moments, which lies at +1919."]}}